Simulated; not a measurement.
{"material": "amorphous B₀.₆Zn₀.₄O₁.₃ on 4H-SiC", "family": "amorphous insulators on GaN and silicon carbide", "design": {"channel": "4H-SiC", "host": "B", "guest": "Zn", "share": 0.4, "nitrogen": 0}, "what": "band alignment of amorphous B₀.₆Zn₀.₄O₁.₃ on 4H-SiC(0001)", "method": "The line-up is the mean of 10 stacks in r²SCAN, and the insulator's edges are the median of 6 vibrating cells in dielectric-dependent PBE0. All were quenched with the learned potential PET-MAD. The channel's edges are HSE06's, with spin–orbit coupling. The code is our DFT code, but for the channel's lattice and spin–orbit shift and the permittivity, which are VASP's. The interfaces are abrupt, with no interlayer. A stack has a gap if r²SCAN gives it over 0.3 eV at its one k-point. The others are averaged in, and the barriers are unsound if they are the majority. The optical permittivity is from r²SCAN in VASP.", "check_against_measurements": {"summary": "Barriers for holes were compared with 18 photoemission values from three groups, mostly of simple oxides on GaN. A change of insulator within one group's values was 0.63 eV off, against 1.03 eV for predicting no change, but among the metal oxides alone it was hardly better than predicting no change. Barriers for electrons failed the same check (1.6 eV off, no better than no change), and oxynitrides, the interface's own dipole and the other properties are unchecked.", "properties": {"barrier for holes": {"bar": "missed, with an error in a change of 0.63 eV, where 0.5 was allowed and predicting no change gives 1.03", "least_change_taken_as_resolved": "0.65 eV"}}, "failed": {"barrier for electrons": "an error in a change of 1.63 eV, against a bar of 0.50 and 1.60 for predicting no change"}}, "known_limit": "Against 12 measured cases on GaN and SiC, ten of this method's conduction edges were within about 0.8 eV, as often high as low. MgO's was about 3 eV too low, and that of an oxide of Al and Ti 1.5 eV too high. So a change in the barrier for electrons between insulators was no better than predicting none.", "caveats": ["By our own rule, a cell is partly crystallised if its cations' strongest Bragg peak is over half a perfect crystal's. Glassy ones have 0.15 to 0.4 of it, and some lie between.", "The hybrid's gaps of these glasses can miss those of real films by about 2 eV either way. Silica's is 9.9 eV against a measured 8.9 (Afanas'ev and Stesmans, 2000), and MgO's barriers on GaN are 2.3 eV for holes and 0.1 for electrons, against a measured 1.2 and 2.8 (Supardan and colleagues, 2019)."], "percent_of_stacks_with_a_gap": 100.0, "channel_gap_ev": 3.137, "values": {"electron_barrier_ev": 0.87, "hole_barrier_ev": 2.868, "insulator_gap_ev": 6.875, "density_g_cm3": 3.175, "optical_permittivity": 2.604}, "standard_errors_of_sampling": {"electron_barrier_ev": 0.152, "hole_barrier_ev": 0.154, "insulator_gap_ev": 0.039, "density_g_cm3": 0.029, "optical_permittivity": 0.011}, "partly_crystallised_but_counted_with_the_rest": {"stacks": "0 of 10", "cells_of_the_glass": "0 of 6"}, "definitions": "The barrier for holes is the channel's valence edge less the insulator's, and that for electrons is the insulator's conduction edge less the channel's. By our own rule, the glass's valence edge passes over one filled level for every 20 anions, which in oxides usually puts it 0.2 to 0.7 eV under the highest, and with nitrogen can put it further. Its conduction edge passes over up to as many empty levels that are spread over fewer than ten atoms.", "run_times": ["r²SCAN and HSE06 on the channel's crystal in our DFT code (8 atoms): 8 s on 16 vCPUs (Intel Xeon).", "melt, quench and vibrations of the glass with PET-MAD, 6 runs (138 atoms): 1,757 to 4,021 s each on 4 vCPUs (AMD EPYC, Intel Xeon).", "r²SCAN relaxation of the glass in our DFT code, 6 runs (138 atoms): 434 to 750 s each on 16 vCPUs (Intel Xeon).", "levels of the glass in our DFT code, once with HSE06 and twice with dielectric-dependent PBE0, 6 runs (138 atoms): 511 to 1,264 s each on 16 vCPUs (Intel Xeon).", "melt and quench of the insulator on the channel with PET-MAD, 10 runs (302 atoms): 878 to 2,136 s each on 16 vCPUs (AMD EPYC, Intel Xeon).", "r²SCAN relaxation of the stack in our DFT code, 10 runs (398 atoms): 203 to 544 s each on 16 vCPUs (Intel Xeon)."]}